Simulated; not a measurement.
{"formula": "NaNO2", "space_group": "Imm2", "property": "the elastic constants, and the bulk, shear and Young's moduli", "method": {"name": "small strains, starting from the crystal as relaxed in vdW-DF2", "program": "VASP 6.6.1", "run_in": "vdW-DF2", "as_run": ["VASP strained the relaxed crystal, in vdW-DF2."], "by_quantity": ["bulk modulus: vdW-DF2, Hill's mean"], "in_general": "The cell is strained slightly along each independent direction, its atoms are relaxed, and the elastic constants are read from the stresses, in the ground state's own method and magnetic order. The moduli are Hill's means for a dense polycrystal at 0 K. They say how a perfect crystal gives at first, and nothing of when it yields or breaks. Our DFT code, VASP or ABINIT gives the forces and stresses, and our own scripts fit the constants to them. Outside our DFT code they also relax the atoms, and they correct VASP's stress for its cutoff."}, "notes": ["VASP strained the relaxed crystal, in vdW-DF2."], "values": {"bulk_modulus_in_GPa": 30, "shear_modulus_in_GPa": 13, "Young's_modulus_in_GPa": 33}, "structure": {"cell": {"a": 3.541, "b": 5.475, "c": 5.586}, "sites": [["Na", "2a", 0, 0, 0], ["N", "2a", 0, 0, 0.4616], ["O", "4d", 0, 0.1964, 0.5862]], "relaxed_in": "vdW-DF2", "starting_structure": "a measured one from the Crystallography Open Database"}, "notes_on_the_results": {"notes": ["Elastic constants in GPa (atoms relaxed under strains of about 1%, x along a and y in the plane of a and b): C₁₁ = 36.5, C₁₂ = 22.7, C₁₃ = 12.7, C₂₂ = 74.9, C₂₃ = 15.6, C₃₃ = 67.2, C₄₄ = 13.0, C₅₅ = 5.9, C₆₆ = 10.2.", "A polycrystal, by Hill's mean: bulk modulus 29.6 GPa, shear modulus 12.6 GPa, Young's modulus 33.2 GPa, Poisson's ratio 0.31."]}, "run_times": {"this_calculation": ["The learned potential PET-OMat, finite-difference Hessian to precondition DFT's relaxation, 7 runs (4 atoms): 7 to 9 s each on 4 vCPUs (AMD EPYC), summing to 57 s.", "VASP, vdW-DF2 relaxation in a fixed cell for the elastic constants, 7 runs (4 atoms, 320 k-points): from 35 s (2 steps) to 60 s (3 steps) on 16 vCPUs, summing to 5.8 min.", "Together these used 96 vCPU-minutes."]}}